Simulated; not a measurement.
{"formula": "Rb6ZnBr8", "space_group": "R-3", "property": "spin–orbit splittings at the band edges", "method": {"name": "r²SCAN with spin–orbit coupling", "program": "dft", "known_error": "In our tests on 11 semiconductors with no atom heavier than tellurium, r²SCAN's split-off energies were typically 5% under the measured ones (in Carrier and Wei, arXiv:cond-mat/0403409), while its gaps are usually too narrow, and its spin splittings have had only one test against measurement (Sakano et al., arXiv:1205.3005)."}, "notes": ["The bands, and so the gap, were made self-consistent with spin–orbit coupling, with no atom moved.", "The crystal has an inversion, which with time reversal keeps every level twofold, so no band's spins are split.", "Coordinates of k are in the reciprocal axes of the conventional cell.", "The remaining notes are on the crystal's structure and ground state.", "The gap of a halide in r²SCAN+rVV10 is typically 25 to 35% too narrow, by our tests."], "values": {"r²SCAN_gap_without_the_coupling_eV": 4.04, "r²SCAN_gap_with_the_coupling_eV": 3.9, "valence_top_at": "near k = (0, 0, 1.25)", "conduction_bottom_at": "Γ", "valence_spin_splitting_meV": 0, "valence_spin_splitting_coefficient_α_eV_Å": 0, "conduction_spin_splitting_meV": 0, "conduction_spin_splitting_coefficient_α_eV_Å": 0}, "structure": {"cell": {"a": 9.778, "c": 19.316}, "sites": [["Rb", "18f", 0.0213, 0.4089, 0.9182], ["Zn", "3a", 0, 0, 0], ["Br", "6c", 0, 0, 0.3484], ["Br", "18f", 0.0092, 0.2286, 0.0793]], "relaxed_in": "r²SCAN+rVV10", "starting_structure": "a guess, made by putting other elements into a known structure and scaling its cell"}, "ground_state": {"method": "r²SCAN+rVV10", "program": "dft", "energy_above_hull_meV_per_atom": 70, "magnetic_order": "none"}, "notes_on_the_results": {"notes": ["Without the coupling, neither edge is a threefold level that lies clear of the other bands, so no split-off energy is given."]}, "run_times": {"this_property": ["r²SCAN single point, 2 runs (15 atoms): 9 s (3×3×3 k-mesh) and 25 s (80 k-points) on 4 vCPUs (Intel Xeon).", "r²SCAN single point with band energies (15 atoms, 3×3×3 k-mesh, bands at 44 k-points): 9 s on 16 vCPUs (Intel Xeon).", "r²SCAN single point with band energies, 2 runs (15 atoms, 3×3×3 k-mesh): 22 s (bands at 15 k-points) and 25 s (bands at 18 k-points) on 4 vCPUs (Intel Xeon).", "r²SCAN+SOC single point with band energies (15 atoms, 3×3×3 k-mesh, with a search for the band edges over many further k-points): 19 s on 16 vCPUs (Intel Xeon).", "Together these used 13 vCPU-minutes."]}}